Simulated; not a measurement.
{"formula": "CaZn2N2", "space_group": "P-3m1", "property": "relaxed structure and ground state", "method": {"name": "LAK", "program": "VASP 6.6.1", "in_general": "The crystal is relaxed with density functional theory in VASP, a plane-wave PAW code, using LAK, a meta-GGA functional, with spin. DFT starts from a learned potential's guess (PET-MAD or PET-OMat) where that lies near the starting structure, and from the starting structure too where the guess goes far. A few collinear magnetic orders are tried wherever a moment survives, and the relaxation keeps the starting symmetry unless such an order lowers it. All this is at 0 K, for perfectly ordered crystals, without zero-point energy, spin–orbit coupling, a Hubbard U or long-range dispersion forces. VASP gives the energies, forces and stresses, and our own optimiser moves the atoms and the cell, with the stress corrected for the finite cutoff."}, "structure": {"cell": {"a": 3.483, "c": 6.02}, "sites": [["Ca", "1a", 0, 0, 0], ["Zn", "2d", "1/3", "2/3", 0.3613], ["N", "2d", "1/3", "2/3", 0.7399]], "relaxed_in": "LAK", "starting_structure": "a calculated one from the Materials Project", "before_relaxation": {"space_group": "P-3m1", "cell": {"a": 3.446, "c": 5.99}, "sites": [["Ca", "1a", 0, 0, 0], ["Zn", "2d", "1/3", "2/3", 0.362], ["N", "2d", "1/3", "2/3", 0.7384]]}}, "values": {"volume_Å3_per_atom": 12.65, "density_g_per_cm3": 5.22, "formation_energy_eV_per_atom": -0.502, "band_gap_eV": 1.28, "least_direct_gap_eV": 1.28, "magnetic_order": "none"}, "notes_on_the_results": {"notes": ["Relaxed CaZn₂N₂: space group P-3m1, 5 atoms in the primitive cell, 12.65 Å³ per atom, 5.22 g/cm³", "Neighbours: Ca has 6 N at 2.55 Å and 6 Zn at 2.96 Å [CaN₆ octahedron, angles 86 to 94°]. Zn has 4 N (3 at 2.10 and 1 at 2.28 Å), 3 Zn at 2.61 Å and 3 Ca at 2.96 Å [ZnN₄ tetrahedron]. N has 4 Zn (3 at 2.10 and 1 at 2.28 Å) and 3 Ca at 2.55 Å. The shortest Ca–Ca distance is 3.48 Å.", "Formation energy: −0.502 eV per atom, from fcc Ca (space group Fm-3m), hcp Zn (space group P6_3/mmc) and N₂ molecules.", "Magnetism: no moments survive from a start with parallel spins.", "Band gap (LAK): 1.28 eV, direct, at Γ."]}, "run_times": {"this_calculation": ["VASP, LAK single point, 2 runs (5 atoms): 68 s (81 k-points, spin-polarised, light settings) and 94 s (375 k-points) on 4 vCPUs (AMD EPYC).", "The learned potential PET-OMat, finite-difference Hessian to precondition DFT's relaxation, 2 runs (5 atoms): 8 to 12 s each on 4 vCPUs (Intel Xeon).", "VASP, LAK relaxation, 2 runs (5 atoms, 3 steps): 2.1 min (81 k-points) and 4.2 min (375 k-points) on 4 vCPUs (AMD EPYC).", "VASP, LAK single point with band energies (5 atoms, 196 k-points, bands at 120 k-points): 4.2 min on 4 vCPUs (AMD EPYC).", "Together these used 54 vCPU-minutes."]}}